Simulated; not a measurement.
{"formula": "CuZnP2O7", "space_group": "C2", "property": "lattice thermal conductivity", "of": {"temperature_K": 300}, "method": {"name": "harmonic phonons by finite displacements in r²SCAN", "program": "Our DFT code for the forces and phonopy 4.13 for the interpolation, with our own scripts for the force constants and sums", "known_error": "In our tests of r²SCAN, 11 of 136 crystals with a measured structure had an imaginary mode, and in 7 crystals whose lowest mode was at 20i to 73i cm⁻¹, VASP's lay within 9 cm⁻¹ of it."}, "notes": ["Wavevectors q are in the reciprocal axes of the conventional cell.", "The remaining notes are on the crystal's structure and ground state.", "r²SCAN can choose the wrong magnetic order, or give one to a crystal that really has none."], "caution": "Some of these results are doubtful; see the notes after them.", "values": {"conductivity_W_per_m_K": null}, "structure": {"cell": {"a": 6.716, "b": 8.197, "c": 4.542, "beta": 107.5}, "sites": [["Cu", "2a", 0, 0, 0], ["Zn", "2a", 0, 0.6211, 0], ["P", "4c", 0.2077, 0.3075, 0.4075], ["O", "2b", 0, 0.2934, 0.5], ["O", "4c", 0.1181, 0.8123, 0.2824], ["O", "4c", 0.2175, 0.1541, 0.2217], ["O", "4c", 0.207, 0.4616, 0.227]], "relaxed_in": "r²SCAN", "starting_structure": "a calculated one from the Materials Project"}, "ground_state": {"method": "r²SCAN", "program": "our DFT code", "energy_above_hull_meV_per_atom": 15, "magnetic_order": "antiferromagnetic"}, "notes_on_the_results": {"notes": ["No conductivity was calculated, since the Boltzmann equation needs every phonon to be real.", "There are imaginary modes at 5 of the 6 wavevectors that were calculated. The lowest calculated mode is 63i cm⁻¹ at q = (0, 0, 1/2). It has 48% of its kinetic energy on Zn, 39% on O and 12% on Cu. O moves furthest. So the crystal would distort at 0 K, unless zero-point motion prevents it. Heat can make such a structure stable, which harmonic phonons can't show.", "The remaining notes are on the crystal's structure and ground state.", "The crystal lies 15 meV per atom above another structure of this formula, one from the Materials Project in space group P-1.", "Without a U, the gap in r²SCAN of a compound with moments on an open d shell can be several times too narrow."]}, "run_times": {"this_property": ["Our DFT code, r²SCAN single point, 155 runs (spin-polarised): from 9 s (22 atoms, 96 k-points) to 39 s (44 atoms, 48 k-points) on 16 vCPUs, summing to 64 min.", "Our DFT code, PBEsol+U single point, 4 runs (22 atoms, spin-polarised): from 13 s (24 k-points, light settings) to 17 s (40 k-points) on 4 vCPUs (AMD EPYC), summing to 60 s.", "Our DFT code, PBEsol+U single point (22 atoms, 162 k-points, spin-polarised): 27 s on 16 vCPUs (AMD EPYC).", "Our DFT code, PBEsol+U search for the lowest filling of the orbitals, 2 runs (22 atoms, 12 k-points, spin-polarised, light settings): 15 to 38 s each on 4 vCPUs (AMD EPYC).", "Our DFT code, PBEsol+U relaxation (22 atoms, 40 k-points, spin-polarised, 7 steps): 16 s on 16 vCPUs (AMD EPYC).", "Our DFT code, PBEsol+U single point with band energies, 2 runs (22 atoms, 162 k-points, spin-polarised): 28 s (bands at 110 k-points) and 34 s (bands at 43 k-points) on 16 vCPUs (AMD EPYC).", "Our DFT code, PBEsol+U DFPT permittivity and Born charges with their ground state (22 atoms, 60 k-points, further k-points of its own for the field's response, spin-polarised): 51 s on 16 vCPUs (AMD EPYC).", "phonopy, phonon spectrum and thermal properties from given force constants (11 atoms): 4 s on 4 vCPUs (AMD EPYC).", "phonopy, phonon density of states from given force constants (11 atoms): 3 s on 4 vCPUs (AMD EPYC).", "Together these used 18 vCPU-hours."]}}